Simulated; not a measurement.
{"formula": "BaSr2GaO4F", "space_group": "I4/mcm", "property": "point defect", "of": {"defect": "La on Sr's site"}, "method": {"name": "HSE06 supercell at one k-point, with the atoms held where r²SCAN left them after a search in PBEsol, and corrected for its size", "program": "VASP 6.6.1, with our DFT code for the band gap and the permittivities, and pydefect 0.10.1 for the correction", "known_error": "Twenty donors' levels were 0.13 eV from measured ones on average, but the eight deeper than 0.1 eV were 0.3 off and the worst 1.2."}, "notes": ["Charges from +1 to −1 were calculated, in a supercell of 72 atoms whose images lie 9.8 Å apart. There, at one mean-value k-point, away from Γ, VASP relaxed eleven defect structures with PBEsol, and then, with r²SCAN, the best at each charge that the defect held. A relaxation stops, often at its first step in the second functional, once it is predicted to gain under 4 meV more in the first or 8 meV in the second, and that gain is counted. One that runs out of steps may have up to 50 meV left. The size correction (after Kumagai and Oba) uses a static permittivity of 13.5 to 14.7 by axis.", "Where La has a partly filled d or f shell, its levels are less sure, since its structures and spins come from semilocal functionals, and a hybrid too can misplace such a shell.", "This La has its usual valence at a charge of +1, so at −1 the last electrons may be trapped on the host's atoms beside it. Only the nearest neighbours are listed, so longer bonds may be left out.", "The remaining notes are on the crystal's structure and ground state.", "The gap in r²SCAN is typically 20 to 30% too narrow, by our tests."], "caution": "Some of these results are doubtful; see the notes after them.", "structure": {"cell": {"a": 6.904, "c": 11.427}, "sites": [["Ba", "4a", 0, 0, 0.25], ["Sr", "8h", 0.1676, 0.6676, 0], ["Ga", "4b", 0, 0.5, 0.25], ["O", "16l", 0.1432, 0.6432, 0.3577], ["F", "4c", 0, 0, 0]], "relaxed_in": "r²SCAN", "starting_structure": "a calculated one from the Materials Cloud three-dimensional crystals database, as copied in the data set Massive Atomic Diversity"}, "values": {"host_band_gap_eV": 5.73, "stable_charges": null, "transition_levels": [{"charges": "+1/-1", "above_valence_band_eV": null, "below_conduction_band_eV": null}]}, "ground_state": {"method": "r²SCAN", "program": "our DFT code", "energy_above_hull_meV_per_atom": 0, "magnetic_order": "none"}, "notes_on_the_results": {"notes": ["VASP then ran HSE06 on three of the defect's structures and on the perfect cell, with the atoms held. Those are the states that were stable in r²SCAN or might become so, with any other spin that lay lowest in PBEsol but that neither of the two could hold, and the hybrid hasn't tested any other charge. The valence-band top is the perfect cell's highest level, moved by r²SCAN's step from its k-point to the true top, and the gap of 5.7 eV is HSE06's by our DFT code.", "As the Fermi level rises through the gap, the defect's charge seems to go from +1 to −1. (+1/−1) isn't settled: at a charge of 0, the study in r²SCAN, with self-interaction taken out, traps its electron, and the hybrid binds it less than that study does, and by under 0.6 eV if at all, on a structure from that study. Whatever that state's energy, the charges +1 and −1 cross 5.21 eV above the valence-band top and 0.53 eV below the conduction-band bottom, so the donor level is at least that deep. The charge of −1 may not be stable at all, since the state at a charge of 0 may lie lower.", "Counting from the valence-band top, the study from r²SCAN's energies, in the same gap, has (+1/0) at 4.85 eV; (0/−1) unsettled at 5.51 eV. That study's energy at a charge of 0 isn't plain r²SCAN's, whose self-interaction tends to spread a carrier. The trapped electron's energy is taken from its orbital, as calculated in the same structure without that carrier. Not all of that study's levels are settled.", "At a charge of +1, it has 6 O at 2.40 to 2.59 Å and 2 F at 2.55 Å, where Sr had 6 O at 2.46 to 2.70 Å and 2 F at 2.57 Å. At a charge of −1, it has 6 O at 2.18 to 2.66 Å and 2 F at 2.62 to 2.73 Å, where Sr had 6 O at 2.46 to 2.70 Å and 2 F at 2.57 Å, and one O atom has moved 0.8 Å towards the defect's site.", "With self-interaction taken out, the study in r²SCAN traps an electron 0.88 eV from the conduction-band bottom, at a charge of 0. Methods can differ by half an eV or more on such a carrier, even on one structure.", "These further numbers aren't settled. A state at a charge of 0 isn't counted, since a carrier is bound less than in r²SCAN with its self-interaction taken out. If it is counted, then by HSE06's own states, at +1, 0 and −1, the metastable (+1/0) lies 0.22 eV below the conduction-band bottom.", "HSE06 often makes so wide a gap too narrow, by a few tenths of an eV or, in the widest, by over 2 eV, so levels may lie further from one edge or both than is given, and one just inside the true gap may be missed."]}, "run_times": {"this_property": ["Our DFT code, r²SCAN single point (18 atoms, 32 k-points): 5 s on 4 vCPUs (Intel Xeon 6975P-C).", "Our DFT code, HSE06 single point with band energies (18 atoms, 3×3×3 k-mesh, bands at 1 k-point): 40 s on 16 vCPUs (AMD EPYC).", "Our DFT code, r²SCAN single point with band energies (18 atoms, 75 k-points, bands at 4 k-points): 12 s on 4 vCPUs (AMD EPYC).", "Our DFT code, r²SCAN DFPT Γ-point phonons, permittivity and Born charges with their ground state (18 atoms, 32 k-points, further k-points of its own for the field's response): 28 s on 16 vCPUs (AMD EPYC).", "pydefect, finite-size charge corrections, 18 runs: 2 to 3 s each on 4 vCPUs, summing to 40 s.", "Its runs, timed or not, include those on the perfect crystal, and the semilocal search for the defect's structures."]}}